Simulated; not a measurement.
{"title": "an adsorbed RuBr taking Br from the terrace, and leaving as RuBr₂, on Ru(10-10) with 1 Br on the cell's terrace", "sort": "a metal adatom's uptake of a ligand, and its desorption", "process": "chemical etching, by neutral molecules or atoms in a vacuum, with no ions, light or solvent", "equation": "*RuBr + *Br → RuBr₂(g)", "notation": "A star marks an atom or group that is bound to the metal, and (g) one molecule in the gas. The adatom is written with every ligand that touches it, whether or not that also touches the terrace.", "surface": "Ru(10-10), with one Ru adatom as *RuBr, and 1 further Br on the terrace in each cell (1.1 per nm²). A learned potential relaxed 240 arrangements, and DFT 3 of the lowest that have just those ligands on the adatom, a further Br near it and a whole terrace. The lowest that kept those ligands and the terrace in DFT is used, and another form may be lower.", "series": [{"series": "A metal's adatom takes a ligand from the terrace and desorbs (the element that it takes: Br; the atoms of that element that it already has: 1; its other ligands, which are O atoms: 0; the atoms of that element on the cell's terrace: 1)", "what_changes": "the metal and its face", "here": "Ru on Ru(10-10)"}, {"series": "A metal's adatom takes a ligand from the terrace and desorbs (the metal and its face: Ru on Ru(10-10); the atoms of that element that it already has: 1; its other ligands, which are O atoms: 0; the atoms of that element on the cell's terrace: 1)", "what_changes": "the element that it takes", "here": "Br"}, {"series": "A metal's adatom takes a ligand from the terrace and desorbs (the metal and its face: Ru on Ru(10-10); the element that it takes: Br; its other ligands, which are O atoms: 0; the atoms of that element on the cell's terrace: 1)", "what_changes": "the atoms of that element that it already has", "here": 1}, {"series": "A metal's adatom takes a ligand from the terrace and desorbs (the metal and its face: Ru on Ru(10-10); the element that it takes: Br; the atoms of that element that it already has: 1; its other ligands, which are O atoms: 0)", "what_changes": "the atoms of that element on the cell's terrace", "here": 1}], "method": {"slab": "The slab was cut from the bulk crystal, with 8 atomic layers. The lowest 4 are held at the bulk's places. For this record DFT relaxed all but the 32 held atoms of the slab's 67 (Ru₆₅Br₂), in a periodic cell of 10.79 by 10.07 Å at 122° (0.92 nm²) that is 22.5 Å high.", "dft": "Plane-wave PAW DFT, with a cutoff of 510 eV (around which the plane waves fade out), a 3×3 mesh of k-points centred on Γ, Gaussian smearing of 0.2 eV and a dipole correction. Each gas is one molecule in a box, at the same cutoff. Structures were converged on r²SCAN+rVV10's own forces, to 0.03 eV/Å unless a doubt says otherwise, by our optimiser, in which a learned potential only chooses the next point. Each energy is then a single point with a search for lower electronic states, magnetic ones included.", "search": "Paths were searched with the potential PET-MAD (PET-MAD-S 1.6, learned from r²SCAN without spin), with D3(BJ) added. From 2 choices of reacting atoms it relaxed 111 poses with the bonds half made, tried to climb from 16 of them to saddles, and drove the bonds from 10 other starts, and found 14 paths, repeats included. The choices were of these sorts: with Br pulled along the terrace; with Br pulled off the terrace. 4 of the lowest paths were then tried in DFT. The record gives the lowest, preferring those without side reactions. A lower path, or another reaction altogether, may exist. Beside those counts, a second search from 40 new starts, with another learned potential, offered DFT two further paths.", "zero_point_terms": "They are harmonic, from the vibrations of 8 atoms at and around the reacting bonds, with all the others held.", "warnings": "The optimiser's points go through the program's interface for dynamics, which can warn of a trajectory's energy whenever the search jumps to an unrelated structure. A real change of electronic state at a given structure shows against its single point, and is then listed as a doubt."}, "known_errors": ["This sort of step hasn't been checked against measurements. In a related check of 14 measured bonds of H, O, Cl and I atoms to metals, r²SCAN+rVV10 overbound by a mean 12% (28% in the four with a halogen), where RPBE erred by 5%.", "In 25 such steps whose site and path were searched again, from other seeds and harder, the barrier moved by a mean 0.09 eV (16%). It fell by 0.1 to 0.2 eV in four, and rose by 0.1 to 0.5 eV in six. ", "Energies are electronic ones, extrapolated to no smearing, with no zero-point, thermal or entropy terms and no spin–orbit coupling. They hold for this slab and coverage, and the slab's size wasn't varied for this case.", "The adatom stands for one that a step edge, an ion or earlier etching has supplied, and the cost of making it isn't included. Real metals often etch through a thicker reacted layer, or as dimers and trimers, which weren't calculated."], "doubts": ["The leaving molecule has an open shell, for which semilocal DFT without spin–orbit coupling is less sure. That bears only on the energies to the gas.", "Some of these results are doubtful; see the notes after them."], "reacting_bonds": {"mechanism_searched": "The adatom binds one more Br, which may also stay bound to the terrace. The path ends at the adsorbed RuBr₂, if that has a minimum, and the desorption is then given only as an energy.", "bonds_to_form": ["Ru65–Br67"], "bonds_free_to_break_or_stay": ["Ru59–Br67", "Ru61–Br67"]}, "outcome": "No saddle was found, and the barrier is unknown. The path that ran downhill began 0.31 eV above the surface before the step, and the way there wasn't calculated. At the path's end the new ligand is on 2 terrace atoms.", "values": [{"quantity": "barrier", "definition": "No saddle was found, in r²SCAN+rVV10. The other methods didn't test that.", "eV": null}, {"quantity": "reaction energy", "definition": "The energy of the products apart less that of the surface before the step. It's negative where the step releases energy. The surface after was relaxed from this path's end, and may not be in its lowest form.", "eV": {"r²SCAN+rVV10": 6.39, "rev-vdW-DF2": 6.71, "RPBE": 4.95}, "agreement": "The slab's 2 methods with dispersion agree on the sign, and span 0.32 eV, or 5% of r²SCAN+rVV10's value. RPBE, without dispersion, has the same sign as r²SCAN+rVV10.", "zero_point_term_to_add_eV": {"r²SCAN+rVV10": -0.03}}, {"quantity": "reaction energy before anything leaves", "definition": "The energy of the path's end less that of the surface before the step. The path's end may not be the adsorbed product's lowest form.", "eV": {"r²SCAN+rVV10": -0.08, "rev-vdW-DF2": -0.02, "RPBE": 0.03}, "zero_point_term_to_add_eV": {"r²SCAN+rVV10": 0.0}}, {"quantity": "desorption energy of what leaves", "definition": "The energy of the products apart less that of the path's end. It includes the surface's relaxation afterwards, and no barrier to it was searched for. The path's end may not be the adsorbed product's lowest form.", "eV": {"r²SCAN+rVV10": 6.47, "rev-vdW-DF2": 6.73, "RPBE": 4.92}, "agreement": "The slab's 2 methods with dispersion agree on the sign, and span 0.26 eV, or 4% of r²SCAN+rVV10's value. RPBE, without dispersion, has the same sign as r²SCAN+rVV10.", "zero_point_term_to_add_eV": {"r²SCAN+rVV10": -0.04}}], "notes": ["A separate search found no form of the adsorbed product that lies more than 0.05 eV below the path's end in r²SCAN+rVV10.", "In rev-vdW-DF2 the atoms' moments differ much from r²SCAN+rVV10's in the surface before the step, the path's end and the surface after the step.", "RPBE's values are less sure, since the program warned of the path's end (unconfirmed state).", "In RPBE the atoms' moments differ much from r²SCAN+rVV10's in the surface before the step, the path's end and the surface after the step."], "states": {"about": "All of these are r²SCAN+rVV10's, unless a key names another method. An atom's number is its place in the cell, and a bonded neighbour is any atom within about 1.3 times the sum of the covalent radii, which at a saddle can be a mere contact. Energies count from the surface before the step, with any arriving gas far away. Atoms' moments are Hirshfeld's. Where a molecule has no bound empty level, its LUMO is a state of its box. A d band's centre is taken from 10 eV below the Fermi level to 5 eV above. The dipole is the whole cell's, and is positive where its positive end is on top.", "in_order": [{"state": "the surface before the step", "is": "a minimum", "energy_eV": 0.0, "lengths_Å": {"Ru65–Br67": 4.65, "Ru59–Br67": 2.53, "Ru61–Br67": 2.52}, "bonded_neighbours_Å": {"Ru59": "Br67 2.53, 8 Ru at 2.61 to 2.72", "Ru61": "Br67 2.52, 8 Ru at 2.62 to 2.73", "Ru65": "Ru57 2.49, Ru51 2.51, Ru49 2.55, Ru64 2.60, Br66 2.65", "Br67": "Ru61 2.52, Ru59 2.53"}, "bader_charges_e": {"Ru59": 0.1, "Ru61": 0.08, "Ru65": 0.15, "Br67": -0.4}, "moments_muB": {"cell": -0.11, "Ru59": 0.48, "Ru61": -0.48, "Ru65": -1.39, "Br67": 0.0}, "work_function_eV": 4.72, "d_band_centres_from_the_fermi_level_eV": {"Ru59": -1.75, "Ru61": -1.78, "Ru65": -1.53}, "cell's_moment_by_method_muB": {"r²SCAN+rVV10": 0.1, "rev-vdW-DF2": 0.0, "RPBE": 0.0}, "dipole_e_Å": 0.08}, {"state": "the path's start", "is": "no minimum, but the point from which DFT's free relaxation began, as the potential's search placed it", "energy_eV": 0.31, "lengths_Å": {"Ru65–Br67": 3.12, "Ru59–Br67": 2.57, "Ru61–Br67": 2.53}, "other_bonds_since_the_reactants": "Ru53–Ru65, Ru58–Ru65 and Ru59–Ru65 formed, and Ru49–Ru65, Ru57–Ru65, Ru62–Br66 and Ru64–Ru65 parted"}, {"state": "the path's end", "is": "a minimum", "energy_eV": -0.08, "lengths_Å": {"Ru65–Br67": 2.58, "Ru59–Br67": 2.6, "Ru61–Br67": 2.64}, "bonded_neighbours_Å": {"Ru59": "9 Ru at 2.57 to 2.72, Br67 2.60", "Ru61": "8 Ru at 2.59 to 2.71, Br67 2.64", "Ru65": "Ru51 2.54, Ru53 2.54, Ru58 2.57, Ru59 2.57, Br67 2.58, Br66 2.58", "Br67": "Ru65 2.58, Ru59 2.60, Ru61 2.64"}, "bader_charges_e": {"Ru59": 0.05, "Ru61": 0.06, "Ru65": 0.26, "Br67": -0.4}, "moments_muB": {"cell": 0.05, "Ru59": 0.09, "Ru61": -0.52, "Ru65": 1.25, "Br67": 0.03}, "work_function_eV": 4.63, "dipole_e_Å": 0.13, "other_bonds_since_the_reactants": "Ru53–Ru65, Ru58–Ru65, Ru58–Br66 and Ru59–Ru65 formed, and Ru49–Ru65, Ru57–Ru65, Ru62–Br66 and Ru64–Ru65 parted"}, {"state": "the surface after the step", "is": "a minimum", "bonded_neighbours_Å": {"Ru59": "8 Ru at 2.60 to 2.70", "Ru61": "8 Ru at 2.60 to 2.70"}, "bader_charges_e": {"Ru59": -0.05, "Ru61": -0.05}, "moments_muB": {"cell": 0.0, "Ru59": 0.77, "Ru61": -0.77}, "work_function_eV": 4.86, "cell's_moment_by_method_muB": {"r²SCAN+rVV10": 0.0, "rev-vdW-DF2": 0.0, "RPBE": 0.0}, "dipole_e_Å": 0.01}, {"state": "the leaving gas", "is": "a molecule of RuBr₂", "lengths_Å": {"Ru65–Br67": 2.37}, "bonded_neighbours_Å": {"Ru65": "Br66 2.37, Br67 2.37", "Br67": "Ru65 2.37"}, "bader_charges_e": {"Ru65": 0.88, "Br67": -0.44}, "moments_muB": {"molecule": 4.0, "Ru65": 3.36, "Br66": 0.32, "Br67": 0.32}, "homo_lumo_gap_eV": {"r²SCAN+rVV10": 1.35}}]}, "structures": {"about": "Positions in Å of the reacting groups and the atoms that hold them, with the vacuum along +z. The minima and saddles are r²SCAN+rVV10's. The slab is periodic in its plane, so two bonded atoms may be printed a cell apart.", "the path's start": "Ru51 6.75 5.32 12.98; Ru53 9.46 5.30 13.02; Ru58 8.11 3.17 13.68; Ru59 8.09 7.42 13.75; Ru61 10.82 7.45 13.73; Ru64 5.38 3.16 13.74; Ru65 7.88 5.15 15.14; Br66 5.98 3.77 16.11; Br67 9.50 7.72 15.87", "the path's end": "Ru51 6.74 5.34 13.02; Ru53 9.44 5.29 13.02; Ru58 8.09 3.18 13.73; Ru59 8.09 7.45 13.73; Ru61 10.80 7.46 13.74; Ru64 5.38 3.17 13.74; Ru65 8.09 5.31 15.17; Br66 6.77 3.24 15.98; Br67 9.41 7.38 15.98"}, "notes_on_the_results": {"doubts": ["In r²SCAN+rVV10 this slab is slightly lower with weak magnetic moments, which are probably an artefact of the functional.", "The program warned of the electronic state or energy of the surface before the step (unconfirmed state).", "The program warned of the electronic state or energy of the path's start (changed order).", "The single point of the path's end has a force of 0.10 eV/Å, where the run that made its structure had 0.02.", "The program warned of the electronic state or energy of the path's end (changed order, unconfirmed state)."]}, "run_times": ["search for an adatom's site with the learned potential PET-MAD and D3(BJ), 2 runs (67 atoms): 577 to 683 s each on 16 vCPUs (AMD EPYC, Intel Xeon).", "r²SCAN+rVV10 relaxation, with the learned potential PET-MAD choosing the steps, 11 runs (64 to 67 atoms): 221 to 4,041 s each on 16 vCPUs (AMD EPYC, AMD EPYC 9755, Intel Xeon, Intel Xeon 6975P-C, Intel Xeon Platinum 8488C).", "r²SCAN+rVV10 single point, with a search for lower electronic states, 13 runs (64 to 67 atoms): 2,473 to 5,832 s each on 16 vCPUs (AMD EPYC, AMD EPYC 9755, Intel Xeon, Intel Xeon 6975P-C, Intel Xeon Platinum 8488C).", "r²SCAN+rVV10 relaxations of a molecule in the DFT code, from several shapes and spins (3 atoms): 2,733 s on 8 vCPUs (Intel Xeon).", "search for the step's paths with the learned potential PET-MAD and D3(BJ) (67 atoms): 1,030 s on 16 vCPUs (Intel Xeon).", "starts for a second search with the learned potential PET-MAD and D3(BJ) (67 atoms): 316 s on 8 vCPUs (AMD EPYC).", "searches for saddles and their ends with a learned potential, and not DFT (67 atoms): 28 s on one shared H100.", "single points on a second search's paths with the learned potential PET-MAD and D3(BJ) (67 atoms): 33 s on 4 vCPUs (AMD EPYC).", "r²SCAN+rVV10 search for saddles and their ends in the DFT code, with the learned potential PET-MAD choosing the steps (67 atoms): 18,050 s on 16 vCPUs (Intel Xeon).", "r²SCAN+rVV10 relaxation of a molecule in the DFT code, with the learned potential PET-MAD choosing the steps, 2 runs (3 atoms): 45 to 129 s each on 8 vCPUs (AMD EPYC, AMD EPYC 9755).", "r²SCAN+rVV10 single point of a molecule in the DFT code, with a search for lower electronic states, 2 runs (3 atoms): 31 to 32 s each on 8 vCPUs (AMD EPYC, AMD EPYC 9755).", "rev-vdW-DF2 single point of a molecule in the DFT code, with a search for lower electronic states (3 atoms): 26 s on 8 vCPUs (AMD EPYC 9755).", "RPBE single point of a molecule in the DFT code, with a search for lower electronic states (3 atoms): 13 s on 8 vCPUs (AMD EPYC 9755).", "rev-vdW-DF2 single point, with a search for lower electronic states, 2 runs (67 atoms): 435 to 619 s each on 16 vCPUs (AMD EPYC 9755, Intel Xeon Platinum 8488C).", "RPBE single point, with a search for lower electronic states, 2 runs (67 atoms): 488 to 842 s each on 16 vCPUs (AMD EPYC 9755, Intel Xeon 6975P-C).", "rev-vdW-DF2 single points on 2 structures in the DFT code, with a search for lower electronic states (67 atoms): 1,023 s on 16 vCPUs (AMD EPYC 9755).", "RPBE single points on 2 structures in the DFT code, with a search for lower electronic states (67 atoms): 1,665 s on 16 vCPUs (AMD EPYC 9755).", "r²SCAN+rVV10 force constants by finite differences in the DFT code, 3 runs (64 to 67 atoms): 2,935 to 6,736 s each on 16 vCPUs (AMD EPYC 9755, Intel Xeon Platinum 8488C).", "r²SCAN+rVV10 force constants by finite differences in the DFT code (3 atoms): 118 s on 8 vCPUs (AMD EPYC 9755)."]}